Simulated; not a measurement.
{"material": "amorphous In₆₅Sn₂₅Si₁₀ oxide", "family": "amorphous oxide semiconductors", "design": {"base": "In", "second": "Si", "second_percent": 10, "third": "Sn", "third_percent": 25, "fourth": null, "fourth_percent": 0}, "nominal_atomic_percent": {"In": 24.3, "O": 62.62, "Si": 3.74, "Sn": 9.35}, "method": "One cell of this glass, which learned potentials quenched from the melt and DFT then relaxed. One cell's values scatter about the glass's. Springs kept the hot anions from pairing. So fast a quench leaves more disorder than a real glass has, and the composition may really crystallise or unmix. VASP then calculated the cells in r²SCAN+rVV10 at one k-point, without spin. A cell counts as relaxed if no force is over 0.15 eV/Å. A learned potential proposes how the ions follow a strain or a field, and directions in which it slides are pinned. That can leave one cell's modulus a fifth too high. The moduli are Voigt's averages, an upper bound. Neighbours are counted within 1.32 times the cation's usual distance to its three nearest anions, and their means are over the cations. The mean bond length averages each kind of bond's median. The formation energy is from the elements' crystals and molecules, whose runs had their own cutoff and k-meshes, with no correction. The electrons' responses are plain r²SCAN's. ε∞ is from our DFT code, by perturbation theory on a 3×3×3 mesh, with the cells as VASP had relaxed them. The ions' part of κ is VASP's, with Born charges from a finite field at one k-point. The spectrum is VASP's, of independent electrons on a 3×3×3 mesh, with the empty bands raised by HSE06's shift. Tauc's line is fitted where α is 30,000 to 200,000 per cm, and no gap is given where it ends well below the cells' lowest transitions. The index is at 633 nm, from our DFT code's ε∞, with that spectrum's dispersion.", "check_against_measurements": {"summary": "Against measurements on dense films and bulk glasses of oxides and oxynitrides, this method's mean error, and its root-mean-square error in a change, were: density 1% low and 5% (45 cases); Young's modulus 18% low and 21% (29 cases); index 1% high and 3% (34 cases); dielectric constant κ 3% low and 37% (76 cases); Tauc gap 13% low and 23% (31 cases, and 1 with no value). Over amorphous materials of all sorts, they were 1% high and 2% for 50 bond lengths, and 1% high and 13% for 53 coordination numbers. No formation energy or thermal conductivity was compared. Those cases had ε∞ from VASP's finite field at one k-point, so the index and κ with our DFT code's ε∞ haven't been compared with measurements.", "properties": {"density": {"bar": "met", "least_change_taken_as_resolved": "12%"}, "Young's modulus": {"bar": "missed, with an error in a change of 21% (23% among films), against a bar of 11% and 64% for predicting no change", "least_change_taken_as_resolved": "26%"}, "refractive index": {"bar": "missed, with an error in a change of 4.1% among films, against a bar of 3.5% and 19% for predicting no change", "least_change_taken_as_resolved": "7%"}, "dielectric constant κ": {"bar": "missed, with an error in a change of 37% (45% among films), against a bar of 15% and 90% for predicting no change", "least_change_taken_as_resolved": "57%"}, "mean bond length": {"bar": "missed, with an error in a change of 2.7% among films, against a bar of 2% and 22% for predicting no change", "least_change_taken_as_resolved": "4%"}, "mean coordination number": {"bar": "missed, with an error in a change of 13% (15% among films), against a bar of 10% and 69% for predicting no change", "least_change_taken_as_resolved": "17%"}}}, "atoms_in_the_cell": {"In": 24, "O": 62, "Si": 4, "Sn": 9}, "density_g_per_cm3": 6.365, "youngs_modulus_gpa": 113.145, "mean_coordination": 5.568, "mean_bond_length_angstrom": 2.094, "formation_energy_ev_per_atom": -1.922, "static_dielectric_constant": 14.518, "refractive_index": 2.083, "bulk_modulus_gpa": 112.594, "shear_modulus_gpa": 42.455, "electronic_dielectric_constant": 4.13, "hse06_gap_between_levels_at_gamma_ev": 2.329, "failures": [], "structure_from_the_learned_potential": {"cubic_cell_side_angstrom": 10.892, "positions_angstrom": {"In": [[1.786, 8.35, 4.084], [7.792, 1.446, 2.11], [0.177, 10.876, 7.873], [3.489, 1.764, 3.669], [2.414, 9.498, 10.605], [4.735, 9.786, 5.667], [6.183, 9.031, 8.613], [7.928, 8.933, 0.55], [0.134, 7.369, 8.903], [8.414, 1.396, 8.993], [10.692, 3.143, 3.549], [7.554, 9.057, 3.868], [2.713, 5.916, 9.86], [5.558, 4.18, 2.769], [0.488, 5.585, 5.638], [6.46, 6.548, 6.104], [0.503, 3.408, 9.164], [3.139, 0.425, 7.954], [8.589, 3.952, 0.349], [9.006, 4.205, 7.005], [8.488, 5.804, 3.324], [10.442, 9.101, 2.081], [2.595, 3.428, 7.062], [3.125, 2.536, 0.186]], "O": [[4.313, 10.771, 3.939], [7.458, 0.319, 3.757], [6.326, 5.828, 3.843], [0.649, 7.415, 2.536], [9.899, 6.25, 7.295], [10.055, 1.301, 4.593], [3.931, 1.0, 9.798], [9.697, 5.191, 1.644], [3.64, 5.882, 3.356], [5.767, 8.24, 4.728], [1.816, 9.937, 8.738], [3.076, 8.118, 5.681], [6.639, 7.762, 10.298], [2.622, 3.962, 9.242], [5.133, 3.244, 10.63], [4.709, 3.794, 7.247], [6.347, 0.366, 6.232], [8.253, 7.039, 5.011], [0.221, 7.597, 5.307], [2.064, 5.363, 1.121], [7.103, 4.999, 7.448], [9.664, 4.582, 4.691], [9.283, 0.877, 7.244], [2.197, 6.979, 8.059], [4.704, 6.727, 7.136], [9.815, 2.283, 1.852], [4.359, 9.406, 0.14], [1.337, 4.584, 3.575], [1.46, 1.776, 4.041], [1.045, 2.525, 0.185], [10.148, 8.957, 7.972], [9.273, 3.436, 9.119], [0.633, 10.093, 3.638], [3.711, 1.6, 6.275], [7.486, 3.657, 2.272], [5.14, 2.856, 4.342], [10.205, 0.667, 9.71], [7.698, 2.718, 5.907], [0.361, 3.918, 6.952], [5.575, 6.152, 1.366], [3.239, 0.953, 1.704], [2.579, 5.422, 6.06], [1.522, 1.82, 8.088], [9.079, 10.583, 1.347], [7.127, 5.15, 10.311], [0.271, 5.473, 9.93], [4.829, 5.898, 9.712], [7.748, 2.039, 0.02], [7.059, 10.543, 9.787], [8.938, 9.693, 5.304], [1.185, 10.827, 6.028], [8.62, 7.95, 2.441], [3.528, 3.584, 2.226], [6.166, 8.915, 2.165], [0.953, 10.256, 0.963], [7.389, 8.125, 7.251], [4.511, 9.734, 7.693], [1.632, 7.561, 10.588], [5.901, 0.774, 1.402], [9.891, 7.91, 0.063], [3.457, 8.548, 2.702], [6.451, 2.2, 8.495]], "Si": [[3.159, 6.84, 6.73], [0.608, 0.484, 4.651], [2.588, 4.92, 2.598], [6.046, 6.313, 10.725]], "Sn": [[5.692, 2.306, 6.241], [5.831, 4.198, 8.863], [0.251, 6.402, 0.86], [4.518, 10.245, 1.956], [5.032, 7.313, 2.999], [5.831, 1.285, 10.351], [8.289, 0.749, 5.544], [9.334, 8.038, 6.401], [10.762, 0.96, 0.648]]}}, "structure_relaxed_by_dft": {"cubic_cell_side_angstrom": 10.874, "positions_angstrom": {"In": [[1.788, 8.336, 4.073], [7.789, 1.444, 2.1], [0.169, 10.852, 7.862], [3.484, 1.76, 3.673], [2.426, 9.475, 10.584], [4.734, 9.772, 5.66], [6.142, 8.995, 8.613], [7.911, 8.936, 0.543], [0.121, 7.358, 8.896], [8.394, 1.391, 8.973], [10.664, 3.139, 3.55], [7.545, 9.04, 3.855], [2.717, 5.908, 9.841], [5.572, 4.155, 2.764], [0.494, 5.581, 5.623], [6.443, 6.534, 6.089], [0.496, 3.4, 9.144], [3.12, 0.425, 7.935], [8.603, 3.942, 0.337], [8.989, 4.208, 6.986], [8.471, 5.791, 3.316], [10.423, 9.07, 2.069], [2.59, 3.428, 7.048], [3.117, 2.557, 0.186]], "O": [[4.3, 10.746, 3.93], [7.442, 0.321, 3.745], [6.297, 5.81, 3.848], [0.65, 7.384, 2.542], [9.88, 6.238, 7.289], [10.034, 1.3, 4.584], [3.914, 1.015, 9.771], [9.688, 5.181, 1.645], [3.581, 5.933, 3.368], [5.753, 8.223, 4.717], [1.802, 9.911, 8.725], [3.08, 8.111, 5.667], [6.646, 7.739, 10.286], [2.626, 3.954, 9.23], [5.13, 3.241, 10.621], [4.697, 3.795, 7.233], [6.342, 0.358, 6.229], [8.239, 7.021, 5.0], [0.225, 7.594, 5.304], [2.06, 5.33, 1.119], [7.085, 4.994, 7.439], [9.637, 4.574, 4.686], [9.268, 0.88, 7.226], [2.181, 6.969, 8.045], [4.704, 6.745, 7.156], [9.807, 2.28, 1.845], [4.386, 9.402, 0.105], [1.329, 4.574, 3.587], [1.456, 1.774, 4.03], [1.043, 2.522, 0.184], [10.117, 8.944, 7.965], [9.248, 3.432, 9.091], [0.628, 10.077, 3.621], [3.703, 1.594, 6.247], [7.501, 3.663, 2.274], [5.153, 2.837, 4.335], [10.189, 0.681, 9.698], [7.685, 2.715, 5.897], [0.369, 3.904, 6.926], [5.569, 6.133, 1.376], [3.229, 0.962, 1.693], [2.591, 5.42, 6.049], [1.513, 1.816, 8.076], [9.063, 10.567, 1.348], [7.125, 5.13, 10.299], [0.251, 5.453, 9.914], [4.825, 5.886, 9.707], [7.732, 2.039, 0.017], [7.048, 10.517, 9.767], [8.929, 9.677, 5.292], [1.189, 10.802, 6.018], [8.599, 7.918, 2.427], [3.541, 3.598, 2.251], [6.155, 8.897, 2.152], [0.956, 10.222, 0.957], [7.361, 8.121, 7.233], [4.49, 9.721, 7.684], [1.642, 7.542, 10.584], [5.896, 0.767, 1.402], [9.878, 7.897, 0.061], [3.443, 8.546, 2.666], [6.43, 2.194, 8.475]], "Si": [[3.158, 6.841, 6.726], [0.607, 0.481, 4.64], [2.58, 4.922, 2.61], [6.047, 6.295, 10.717]], "Sn": [[5.686, 2.3, 6.24], [5.821, 4.189, 8.851], [0.257, 6.38, 0.861], [4.508, 10.23, 1.944], [5.016, 7.307, 2.992], [5.813, 1.273, 10.336], [8.273, 0.745, 5.53], [9.313, 8.023, 6.391], [10.759, 0.952, 0.654]]}}, "run_times": ["r²SCAN response to a field in our DFT code, 4 runs (99 atoms): 26 to 31 s each on one H100."]}